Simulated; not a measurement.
{"title": "First ligand exchange, on Ge(100)-(2×1), with one OH and one H on each dimer, and every OH on the same side of the row: MoO₂Cl₂ binds at O–H and loses Cl as HCl", "sort": "first ligand exchange", "process": "Steps of this sort occur in a precursor's half-cycle of atomic layer deposition. These molecules and this surface are one of many combinations that were calculated for comparison, and need not be a working process.", "equation": "O–H* + MoO₂Cl₂ → O–MoO₂Cl* + HCl", "notation": "A star marks what is bound to the surface.", "surface": "Ge(100)-(2×1), with one OH and one H on each dimer, and every OH on the same side of the row", "molecules": ["MoO₂Cl₂, dichlorodioxomolybdenum", "HCl, hydrogen chloride"], "series": [{"series": "on several surfaces: MoO₂Cl₂ binds at X–H and loses Cl as HCl", "what_changes": "the surface", "here": "Ge(100)-(2×1), with one OH and one H on each dimer, and every OH on the same side of the row"}], "method": {"slab": "The slab was cut from the bulk crystal, with 7 atomic layers and an H-capped back. The lowest 2 layers and their H are held. The best arrangements from annealing with the learned potential PET-MAD-S were at most 0.01 eV lower in DFT. The cell has r²SCAN+rVV10's own lattice constants. For this record DFT relaxed all but the 32 held atoms of the slab's 84 (Ge₅₆H₂₄O₄), in a periodic cell of 11.31 by 11.31 Å at 90° (1.28 nm²) that is 27.5 Å high.", "dft": "Plane-wave PAW DFT in our DFT code, with a cutoff of 540 eV (around which the plane waves fade out), a 2×2 mesh of k-points shifted from Γ by 0.5 and 0.5 of a step, Gaussian smearing of 0.01 eV and a dipole correction. Each gas is one molecule in a box, at the same cutoff. Structures were converged on r²SCAN+rVV10's own forces, to 0.03 eV/Å unless a doubt says otherwise, by our optimiser, in which a learned potential only chooses the next point. Each energy is then a single point with a search for lower electronic states, magnetic ones included. The values in HSE06-D3(BJ), rev-vdW-DF2 and RPBE are such single points on r²SCAN+rVV10's structures, and not those methods' own minima or saddles. RPBE has no dispersion term, so can put a state that dispersion binds, as it does a large adsorbed molecule, far too high.", "search": "Paths were searched with the potential PET-MAD (PET-MAD-S 1.6, learned from r²SCAN without spin), with D3(BJ) added. From 6 choices of reacting atoms it relaxed 196 poses with the bonds half made, tried to climb from 32 of them to saddles, and drove the bonds from 20 other starts, and found 48 paths, repeats included. The choices were of these sorts: at an OH bonded to one Ge, with that group's own hydrogen; at an OH bonded to one Ge, with that group's own hydrogen, from a start that also touches an OH bonded to one Ge. A second learned potential made 167 further searches for saddles and relaxed 200 poses of the adsorbed gas. The path that is given began as the second potential's proposal. 9 of the lowest paths were then tried in DFT. The record gives one that runs downhill from the gas if there is one, and otherwise the lowest, preferring those without side reactions. Each saddle has a negative curvature in DFT, and was followed down on both sides. A lower path, or another reaction altogether, may exist. Any barrier between the gas and the path's start wasn't searched for in DFT.", "clusters": "A value “on a cluster” is the slab's in HSE06-D3(BJ), plus the named method's less HSE06-D3(BJ)'s on H8Cl2Ge3MoO4, which is cut from each structure around the reacting atoms, with H on its 6 cut bonds. A gas is its own cluster. Those runs are our DFT code's, all-electron and scalar-relativistic, with the functionals in x2c-TZVPPall with added diffuse functions, and with no counterpoise correction. CCSD(T) is on restricted Hartree–Fock orbitals, with a frozen core and frozen natural orbitals, in x2c-TZVPPall, and MP2 adds the step to x2c-QZVPPall with diffuse functions, without extrapolating. Whatever the cluster leaves out, such as most of a molecule's binding by dispersion, stays the hybrid's. As a test of the cut, the change from r²SCAN+rVV10 to HSE06-D3(BJ) in the barrier differs by 0.03 eV between cluster and slab, or 4% of that value.", "zero_point_terms": "They are harmonic, from the vibrations of 8 atoms at and around the reacting bonds, with all the others held. Each is for r²SCAN+rVV10's own states, and needn't suit a method whose value is between others.", "warnings": "The optimiser's points go through the program's interface for dynamics, which can warn of a trajectory's energy whenever the search jumps to an unrelated structure. A real change of electronic state at a given structure shows against its single point, and is then listed as a doubt."}, "known_errors": ["This sort of step missed our check against measurements. Against 4 measured apparent activation energies, of silanes with silica's OH and of water with Al–CH₃, with zero-point terms added, r²SCAN+rVV10 was off by 0.27 eV on average (31% of their mean size), and too low in 2. On the same structures the error was 0.26 eV (30%) in HSE06-D3(BJ), 0.28 eV (33%) in rev-vdW-DF2, 0.48 eV (56%) in RPBE. Of 5 differences over 0.3 eV between those cases, r²SCAN+rVV10 had the right sign in 3, and was off by 0.45 eV (55%) on average. One reference was measured in supercritical CO₂, and one is our slope through two measured rates. No barrier of a metal precursor, or on a nitride, was checked. As a rough test of energies, one molecule's ligand exchanges in r²SCAN+rVV10 released this share of a whole cycle's measured heat, which includes the film's condensation: 72% for Al₂O₃.", "In 97 random steps of this kind, searched with one potential, a second search with twice the tries found a path more than 0.1 eV lower, or one with no barrier, in 16, where barriers averaged 0.9 eV. Three slower ones hadn't ended, and neither search can find a mechanism that wasn't among its routes.", "On our structures, mostly of non-metals, VASP's single points repeated 133 of r²SCAN+rVV10's barriers to 0.008 eV on average (1% of their mean size), and 159 reaction energies to 0.012 eV (1%). A finer k-mesh moved such values by under 0.01 eV on average (under 1%), and by 0.17 eV at most.", "Energies are electronic ones, extrapolated to no smearing, with no zero-point, thermal or entropy terms and no spin–orbit coupling. They hold for this slab and coverage, and the slab's size wasn't varied for this case."], "reacting_bonds": {"site_and_mechanism": "at an OH bonded to one Ge, with that group's own hydrogen", "bonds_to_form": ["H82–Cl88", "Mo85–O81"], "bonds_to_break": ["O81–H82"], "bonds_free_to_break_or_stay": ["Mo85–Cl88"]}, "outcome": "One saddle was found on the path. The path's largest rise is from the adsorbed complex to the products apart.", "values": [{"quantity": "barrier", "definition": "The energy of the saddle less that of the adsorbed complex. The path itself starts 0.08 eV above the latter, and no barrier between those two was calculated.", "eV": {"r²SCAN+rVV10": 0.68, "CCSD(T) on a cluster": 0.68, "HSE06-D3(BJ)": 0.74, "rev-vdW-DF2": 0.67, "RPBE": 0.72, "ωB97M-V on a cluster": 0.74}, "agreement": "The slab's 3 methods with dispersion span 0.07 eV, or 10% of r²SCAN+rVV10's value.", "zero_point_term_to_add_eV": {"r²SCAN+rVV10": -0.15}}, {"quantity": "saddle's energy from the gas", "definition": "The energy of the saddle less that of the reactants apart. It's negative where the saddle lies below the gas's level.", "eV": {"r²SCAN+rVV10": -0.5, "CCSD(T) on a cluster": null, "HSE06-D3(BJ)": -0.53, "rev-vdW-DF2": -0.37, "RPBE": 0.81, "ωB97M-V on a cluster": -0.59}, "agreement": "The slab's 3 methods with dispersion agree on the sign, and span 0.16 eV, or 32% of r²SCAN+rVV10's value. RPBE, without dispersion, has the opposite sign to r²SCAN+rVV10.", "zero_point_term_to_add_eV": {"r²SCAN+rVV10": -0.1}}, {"quantity": "reverse barrier", "definition": "The energy of the saddle less that of the path's end.", "eV": {"r²SCAN+rVV10": 0.15, "CCSD(T) on a cluster": 0.21, "HSE06-D3(BJ)": 0.23, "rev-vdW-DF2": 0.18, "RPBE": 0.28, "ωB97M-V on a cluster": 0.26}, "agreement": "The slab's 3 methods with dispersion span 0.08 eV, or 53% of r²SCAN+rVV10's value.", "zero_point_term_to_add_eV": {"r²SCAN+rVV10": -0.04}}, {"quantity": "largest rise", "definition": "Each method's own largest rise from one state to a later one, between the reactants and the products, among the states that it calculated. In r²SCAN+rVV10 it's from the adsorbed complex to the products apart.", "eV": {"r²SCAN+rVV10": 0.77, "CCSD(T) on a cluster": 0.7, "HSE06-D3(BJ)": 0.77, "rev-vdW-DF2": 0.71, "RPBE": 0.81, "ωB97M-V on a cluster": 0.74}, "agreement": "The slab's 3 methods with dispersion span 0.06 eV, or 8% of r²SCAN+rVV10's value.", "zero_point_term_to_add_eV": {"r²SCAN+rVV10": -0.15}}, {"quantity": "adsorption energy", "definition": "The energy of the adsorbed complex less that of the reactants apart. It's negative where the gas binds, before it reacts. Only places near the reacting sites were searched.", "eV": {"r²SCAN+rVV10": -1.18, "CCSD(T) on a cluster": null, "HSE06-D3(BJ)": -1.27, "rev-vdW-DF2": -1.04, "RPBE": 0.08, "ωB97M-V on a cluster": -1.32}, "agreement": "The slab's 3 methods with dispersion agree on the sign, and span 0.23 eV, or 19% of r²SCAN+rVV10's value. RPBE, without dispersion, has the opposite sign to r²SCAN+rVV10.", "zero_point_term_to_add_eV": {"r²SCAN+rVV10": 0.05}}, {"quantity": "reaction energy", "definition": "The energy of the products apart less that of the reactants apart. It's negative where the step releases energy. The surface after was relaxed from this path's end, and may not be in its lowest form.", "eV": {"r²SCAN+rVV10": -0.41, "CCSD(T) on a cluster": null, "HSE06-D3(BJ)": -0.5, "rev-vdW-DF2": -0.34, "RPBE": 0.4, "ωB97M-V on a cluster": -0.61}, "agreement": "The slab's 3 methods with dispersion agree on the sign, and span 0.16 eV, or 39% of r²SCAN+rVV10's value. RPBE, without dispersion, has the opposite sign to r²SCAN+rVV10.", "zero_point_term_to_add_eV": {"r²SCAN+rVV10": -0.11}}, {"quantity": "reaction energy before anything leaves", "definition": "The energy of the path's end less that of the reactants apart.", "eV": {"r²SCAN+rVV10": -0.66, "CCSD(T) on a cluster": null, "HSE06-D3(BJ)": -0.76, "rev-vdW-DF2": -0.55, "RPBE": 0.53, "ωB97M-V on a cluster": -0.84}, "agreement": "The slab's 3 methods with dispersion agree on the sign, and span 0.21 eV, or 32% of r²SCAN+rVV10's value. RPBE, without dispersion, has the opposite sign to r²SCAN+rVV10.", "zero_point_term_to_add_eV": {"r²SCAN+rVV10": -0.06}}, {"quantity": "desorption energy of what leaves", "definition": "The energy of the products apart less that of the path's end. It includes the surface's relaxation afterwards, and no barrier to it was searched for.", "eV": {"r²SCAN+rVV10": 0.24, "CCSD(T) on a cluster": 0.23, "HSE06-D3(BJ)": 0.26, "rev-vdW-DF2": 0.21, "RPBE": -0.13, "ωB97M-V on a cluster": 0.23}, "agreement": "The slab's 3 methods with dispersion agree on the sign, and span 0.05 eV, or 21% of r²SCAN+rVV10's value. RPBE, without dispersion, has the opposite sign to r²SCAN+rVV10.", "zero_point_term_to_add_eV": {"r²SCAN+rVV10": -0.05}}], "rate_constants": {"about": "log₁₀ of rates in s⁻¹ over one saddle at one site, by harmonic transition-state theory. Each takes its method's energies, and r²SCAN+rVV10's quantum vibrations of the atoms that the zero-point terms cover, with those under 50 cm⁻¹ raised to that. The spread is that of the methods with dispersion. It isn't the whole error, since tunnelling, other paths, anharmonic motion and the other atoms' entropy are left out. None is given where a barrier is too low for the theory, or from a molecule that the method binds by under 3kT. They haven't been checked against measurements, and aren't rates of growth or etching.", "tables": [{"of": "From the gas over the saddle. It's for a free site and an ideal gas at 1 Torr, and holds while adsorbed molecules mostly desorb again. None is given where they would mostly fill the site.", "rates": [{"celsius": 200, "log10_per_second": {"r²SCAN+rVV10": null, "HSE06-D3(BJ)": null, "rev-vdW-DF2": 4.4, "RPBE": -8.1, "ωB97M-V on a cluster": null}}, {"celsius": 300, "log10_per_second": {"r²SCAN+rVV10": null, "HSE06-D3(BJ)": null, "rev-vdW-DF2": 3.6, "RPBE": -6.7, "ωB97M-V on a cluster": null}}, {"celsius": 400, "log10_per_second": {"r²SCAN+rVV10": 4.1, "HSE06-D3(BJ)": 4.4, "rev-vdW-DF2": 3.1, "RPBE": -5.7, "ωB97M-V on a cluster": null}}]}, {"of": "From the adsorbed complex over the saddle. The molecule can desorb instead, so this doesn't rank gases by how readily they react.", "rates": [{"celsius": 100, "log10_per_second": {"r²SCAN+rVV10": 5.4, "CCSD(T) on a cluster": null, "HSE06-D3(BJ)": 4.6, "rev-vdW-DF2": 5.5, "RPBE": null, "ωB97M-V on a cluster": 4.7}}, {"celsius": 200, "log10_per_second": {"r²SCAN+rVV10": 7.0, "CCSD(T) on a cluster": null, "HSE06-D3(BJ)": 6.3, "rev-vdW-DF2": 7.0, "RPBE": null, "ωB97M-V on a cluster": 6.4}}, {"celsius": 300, "log10_per_second": {"r²SCAN+rVV10": 8.0, "CCSD(T) on a cluster": null, "HSE06-D3(BJ)": 7.5, "rev-vdW-DF2": 8.0, "RPBE": null, "ωB97M-V on a cluster": 7.5}}, {"celsius": 400, "log10_per_second": {"r²SCAN+rVV10": 8.7, "CCSD(T) on a cluster": null, "HSE06-D3(BJ)": 8.3, "rev-vdW-DF2": 8.7, "RPBE": null, "ωB97M-V on a cluster": 8.3}}]}, {"of": "Backwards from the path's end over the saddle. The molecule can desorb instead, so this doesn't rank gases by how readily they react.", "rates": [{"celsius": 100, "log10_per_second": {"r²SCAN+rVV10": 10.3, "CCSD(T) on a cluster": 9.5, "HSE06-D3(BJ)": 9.3, "rev-vdW-DF2": 10.0, "RPBE": null, "ωB97M-V on a cluster": 9.0}, "spread_in_decades": 1.3}, {"celsius": 200, "log10_per_second": {"r²SCAN+rVV10": 10.6, "CCSD(T) on a cluster": 10.0, "HSE06-D3(BJ)": 9.8, "rev-vdW-DF2": 10.3, "RPBE": null, "ωB97M-V on a cluster": 9.5}, "spread_in_decades": 1.1}, {"celsius": 300, "log10_per_second": {"r²SCAN+rVV10": 10.8, "CCSD(T) on a cluster": 10.3, "HSE06-D3(BJ)": 10.2, "rev-vdW-DF2": 10.6, "RPBE": null, "ωB97M-V on a cluster": 9.9}, "spread_in_decades": 0.9}, {"celsius": 400, "log10_per_second": {"r²SCAN+rVV10": 10.9, "CCSD(T) on a cluster": 10.5, "HSE06-D3(BJ)": 10.4, "rev-vdW-DF2": null, "RPBE": null, "ωB97M-V on a cluster": 10.2}}]}]}, "notes": ["A separate search over sites and conformers found no product of this equation alone that lies more than 0.05 eV below this path's.", "CCSD(T) on a cluster gave no energy for the arriving gas. Its T₁ diagnostic of 0.025 is too large for one reference to be trusted."], "states": {"about": "All of these are r²SCAN+rVV10's, unless a key names another method. An atom's number is its place in the cell, and a bonded neighbour is any atom within about 1.3 times the sum of the covalent radii, which at a saddle can be a mere contact. Energies count from the surface before the step, with any arriving gas far away. An imaginary wavenumber is from DFT's curvature along a direction that the optimiser's model gave, so its size is a lower limit. Stiff vibrations are the harmonic ones above 1300 cm⁻¹, of the atoms around the reacting bonds alone. Bader's charges are left out where their basins were doubtful, and on a slab with covalent bonds between like atoms, where their signs can mislead. Löwdin's are on another scale, and are too positive by the electrons that their orbitals miss, as their mean shows. A slab's gap and edges are those of the whole thin slab at its k-points, surface states and underside included, so they aren't the material's own. Those points omit Γ, so they can overstate even the slab's gap, and serve only to compare states. Where a molecule has no bound empty level, its LUMO is a state of its box. The dipole is the whole cell's, and is positive where its positive end is on top.", "in_order": [{"state": "the surface before the step", "is": "a minimum", "lengths_Å": {"O81–H82": 0.96}, "stiff_vibrations_per_cm": [3786], "bonded_neighbours_Å": {"O81": "H82 0.96, Ge55 1.80", "H82": "O81 0.96"}, "loewdin_charges_e": {"O81": -0.72, "H82": 0.42, "mean of all atoms": 0.03}, "gap_eV": {"r²SCAN+rVV10": 1.4, "HSE06-D3(BJ)": 1.8}, "band_edges_from_the_vacuum_eV": {"r²SCAN+rVV10": {"highest_filled": -5.07, "lowest_empty": -3.67}, "HSE06-D3(BJ)": {"highest_filled": -5.31, "lowest_empty": -3.5}}, "dipole_e_Å": -0.13}, {"state": "the arriving gas", "is": "a molecule of MoO₂Cl₂", "lengths_Å": {"Mo85–Cl88": 2.25}, "bonded_neighbours_Å": {"Mo85": "O86 1.68, O87 1.68, Cl89 2.25, Cl88 2.25", "Cl88": "Mo85 2.25"}, "loewdin_charges_e": {"Mo85": 1.56, "Cl88": -0.27, "mean of all atoms": 0.04}, "homo_lumo_gap_eV": {"r²SCAN+rVV10": 4.18, "HSE06-D3(BJ)": 5.28}}, {"state": "the adsorbed complex", "is": "a minimum off the path, the lowest that was found with the gas whole, which may lie at another site", "energy_eV": -1.18, "lengths_Å": {"Mo85–Cl88": 2.33, "Mo85–O81": 2.19, "O87–H84": 1.94}, "stiff_vibrations_per_cm": [3481], "bonded_neighbours_Å": {"O81": "H82 0.98, Ge55 1.88, Mo85 2.19", "H84": "O83 0.97", "Mo85": "O87 1.70, O86 1.70, O81 2.19, Cl89 2.28, Cl88 2.33", "O87": "Mo85 1.70", "Cl88": "Mo85 2.33"}, "loewdin_charges_e": {"O81": -0.69, "H84": 0.41, "Mo85": 1.59, "O87": -0.46, "Cl88": -0.35, "mean of all atoms": 0.03}, "gap_eV": {"r²SCAN+rVV10": 0.79, "HSE06-D3(BJ)": 1.3}, "dipole_e_Å": -0.47}, {"state": "the path's start", "is": "a minimum", "energy_eV": -1.1, "lengths_Å": {"H82–Cl88": 2.32, "Mo85–O81": 2.22, "O81–H82": 0.97, "Mo85–Cl88": 2.43}, "other_bonds_since_the_reactants": "O75–Mo85 formed"}, {"state": "the saddle", "is": "a saddle", "energy_eV": -0.5, "lengths_Å": {"H82–Cl88": 1.42, "Mo85–O81": 1.97, "O81–H82": 1.38, "Mo85–Cl88": 2.86}, "angles_deg": {"O81–H82–Cl88": 147, "Mo85–Cl88–H82": 58, "H82–O81–Mo85": 91, "Cl88–Mo85–O81": 65}, "imaginary_wavenumber_per_cm": 304, "stiff_vibrations_per_cm": [1497], "bonded_neighbours_Å": {"O81": "Ge55 1.83, Mo85 1.97", "H82": "Cl88 1.42", "Mo85": "O87 1.68, O86 1.70, O81 1.97, O75 2.42, Cl89 2.32, Cl88 2.86", "Cl88": "H82 1.42, Mo85 2.86"}, "loewdin_charges_e": {"O81": -0.7, "H82": 0.27, "Mo85": 1.65, "Cl88": -0.29, "mean of all atoms": 0.03}, "gap_eV": {"r²SCAN+rVV10": 1.38, "HSE06-D3(BJ)": 1.79}, "dipole_e_Å": -0.65, "other_bonds_since_the_reactants": "O75–Mo85 formed"}, {"state": "the path's end", "is": "a minimum", "energy_eV": -0.66, "lengths_Å": {"H82–Cl88": 1.3, "Mo85–O81": 1.87, "O81–H82": 1.93, "Mo85–Cl88": 4.05}, "stiff_vibrations_per_cm": [2701], "bonded_neighbours_Å": {"O81": "Ge55 1.86, Mo85 1.87", "H82": "Cl88 1.30", "Mo85": "O87 1.69, O86 1.70, O81 1.87, O75 2.55, Cl89 2.29", "Cl88": "H82 1.30"}, "loewdin_charges_e": {"O81": -0.68, "H82": 0.25, "Mo85": 1.66, "Cl88": -0.21, "mean of all atoms": 0.03}, "gap_eV": {"r²SCAN+rVV10": 1.38, "HSE06-D3(BJ)": 1.78}, "dipole_e_Å": -0.52, "other_bonds_since_the_reactants": "O75–Mo85 formed"}, {"state": "the surface after the step", "is": "a minimum", "lengths_Å": {"Mo85–O81": 1.85}, "bonded_neighbours_Å": {"O81": "Ge55 1.83, Mo85 1.85", "Mo85": "O87 1.69, O86 1.70, O81 1.85, Cl89 2.30"}, "loewdin_charges_e": {"O81": -0.67, "Mo85": 1.67, "mean of all atoms": 0.03}, "gap_eV": {"r²SCAN+rVV10": 1.39, "HSE06-D3(BJ)": 1.79}, "band_edges_from_the_vacuum_eV": {"r²SCAN+rVV10": {"highest_filled": -5.51, "lowest_empty": -4.12}, "HSE06-D3(BJ)": {"highest_filled": -5.73, "lowest_empty": -3.93}}, "dipole_e_Å": -0.44}, {"state": "the leaving gas", "is": "a molecule of HCl", "lengths_Å": {"H82–Cl88": 1.28}, "stiff_vibrations_per_cm": [2971], "bonded_neighbours_Å": {"H82": "Cl88 1.28", "Cl88": "H82 1.28"}, "loewdin_charges_e": {"H82": 0.28, "Cl88": -0.19, "mean of all atoms": 0.05}, "homo_lumo_gap_eV": {"r²SCAN+rVV10": 7.77, "HSE06-D3(BJ)": 8.29}}]}, "structures": {"about": "Positions in Å of the reacting groups and the atoms that hold them, with the vacuum along +z. The slab is periodic in its plane, so two bonded atoms may be printed a cell apart. The minima and saddles are r²SCAN+rVV10's.", "the path's start": "Ge55 0.53 -0.62 15.17; O75 -2.40 -2.62 16.90; O81 -0.07 -0.43 16.93; H82 0.45 -0.94 17.57; Mo85 -2.12 -0.35 17.77; O86 -2.54 -0.02 16.14; O87 -1.84 1.16 18.43; Cl88 -0.87 -1.75 19.30; Cl89 -4.13 -0.84 18.75", "the saddle": "Ge55 0.51 -0.66 15.20; O75 -2.29 -2.57 16.88; O81 -0.17 -0.59 16.90; H82 0.18 -1.26 18.06; Mo85 -1.99 -0.28 17.59; O86 -2.76 0.12 16.14; O87 -1.75 1.19 18.36; Cl88 -0.22 -1.71 19.34; Cl89 -3.67 -1.08 18.98", "the path's end": "Ge55 0.55 -0.67 15.20; O75 -2.33 -2.53 16.87; O81 -0.13 -0.61 16.93; H82 0.38 -2.13 18.00; Mo85 -1.82 -0.12 17.54; O86 -2.86 0.11 16.22; O87 -1.56 1.44 18.13; Cl88 0.56 -3.16 18.76; Cl89 -2.74 -1.08 19.41"}, "run_times": ["search for the step's paths with the learned potential PET-MAD and D3(BJ) (89 atoms): 2,832 s on 16 vCPUs (AMD EPYC).", "first guesses at the step's saddles with the learned potential PET-MAD and D3(BJ) (89 atoms): 290 s on 16 vCPUs (AMD EPYC).", "searches for saddles and their ends with a learned potential, and not DFT, 3 runs (89 atoms): 24 to 72 s each on one shared H100.", "turning groups about their bonds, with no energies: 3 s on 4 vCPUs (AMD EPYC).", "relaxations with a learned potential, and not DFT, 2 runs (87 to 89 atoms): 33 to 42 s each on one shared H100.", "checks of the proposed structures with the learned potential PET-MAD and D3(BJ), 2 runs (89 atoms): 23 to 911 s each on 8 vCPUs (AMD EPYC, Intel Xeon).", "r²SCAN+rVV10 relaxation in our DFT code, with the learned potential PET-MAD choosing the steps, 11 runs (84 to 89 atoms): 64 to 179 s each on 16 vCPUs (AMD EPYC, Intel Xeon).", "r²SCAN+rVV10 single point in our DFT code, with a search for lower electronic states, 14 runs (84 to 89 atoms): 159 to 354 s each on 16 vCPUs (AMD EPYC, Intel Xeon).", "r²SCAN+rVV10 relaxation of a molecule in our DFT code, with the learned potential PET-MAD choosing the steps, 2 runs (2 to 5 atoms): 17 to 18 s each on 8 vCPUs (AMD EPYC).", "r²SCAN+rVV10 single point of a molecule in our DFT code, with a search for lower electronic states, 2 runs (2 to 5 atoms): 25 to 26 s each on 8 vCPUs (AMD EPYC).", "r²SCAN+rVV10 search for saddles and their ends in our DFT code, with the learned potential PET-MAD choosing the steps (89 atoms): 2,312 s on 16 vCPUs (AMD EPYC).", "search for the lowest product with the learned potential PET-MAD and D3(BJ) (89 atoms): 432 s on 16 vCPUs (AMD EPYC).", "rev-vdW-DF2 single point of a molecule in our DFT code, with a search for lower electronic states, 2 runs (2 to 5 atoms): 18 to 19 s each on 8 vCPUs (AMD EPYC).", "RPBE single point of a molecule in our DFT code, with a search for lower electronic states, 2 runs (2 to 5 atoms): 9 to 11 s each on 8 vCPUs (AMD EPYC).", "HSE06-D3(BJ) single point of a molecule in our DFT code, with a search for lower electronic states, 2 runs (2 to 5 atoms): 18 to 19 s each on 8 vCPUs (AMD EPYC).", "rev-vdW-DF2 single point in our DFT code, with a search for lower electronic states (84 atoms): 155 s on 16 vCPUs (AMD EPYC).", "RPBE single point in our DFT code, with a search for lower electronic states (84 atoms): 106 s on 16 vCPUs (AMD EPYC).", "HSE06-D3(BJ) single point in our DFT code, with a search for lower electronic states (84 atoms): 28 s on one H200.", "rev-vdW-DF2 single points on 4 structures in our DFT code, with a search for lower electronic states (89 atoms): 420 s on 16 vCPUs (AMD EPYC).", "RPBE single points on 4 structures in our DFT code, with a search for lower electronic states (89 atoms): 462 s on 16 vCPUs (AMD EPYC).", "HSE06-D3(BJ) single points on 4 structures in our DFT code, with a search for lower electronic states (89 atoms): 91 s on one H200.", "r²SCAN+rVV10 force constants by finite differences in our DFT code, 5 runs (84 to 89 atoms): 394 to 1,334 s each on 16 vCPUs (AMD EPYC, Intel Xeon).", "r²SCAN+rVV10 force constants by finite differences in our DFT code, 2 runs (2 to 5 atoms): 37 to 70 s each on 8 vCPUs (AMD EPYC).", "single points of a molecule or a capped cluster in HSE06-D3(BJ), ωB97M-V, r²SCAN+rVV10, in a triple-zeta basis, in our DFT code, 7 runs (2 to 18 atoms): 8 to 72 s each on 8 vCPUs (AMD EPYC).", "CCSD(T) of a molecule or a capped cluster in a triple-zeta basis, with MP2 in a quadruple-zeta one, in our DFT code, 2 runs (5 to 13 atoms): 16 to 45 s each on 16 vCPUs (AMD EPYC).", "CCSD(T) of a molecule or a capped cluster in a triple-zeta basis, with MP2 in a quadruple-zeta one, in our DFT code, 4 runs (16 to 18 atoms): 128 to 172 s each on 32 vCPUs (AMD EPYC).", "CCSD(T) of a molecule or a capped cluster in a triple-zeta basis, with MP2 in a quadruple-zeta one, in our DFT code (2 atoms): 9 s on 8 vCPUs (AMD EPYC)."]}